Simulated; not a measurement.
{"formula": "FePdPtCu", "space_group": "I-4m2", "property": "magnetic ground state among collinear orders", "method": {"name": "r²SCAN", "program": "dft", "known_error": "On metals of V to Ni other than oxides and halides in our tests, it told rightly whether a magnet has a net moment or is an antiferromagnet in 82 of 96, made strong magnets' net moments 14% too large on average, and gave moments to 13 of 22 that have no magnetic order. Its competing phases and elements may have used any of our builds. Put on one zero, their energies agreed within 0.13 meV per atom in nine of ten, but about one magnetic run in fifty ended in another state."}, "notes": ["The moments are spins alone, and a site's is that within a sphere whose radius is about 0.4 of its atom's shortest bond.", "The values with spin–orbit coupling rest on a further run, with no atom moved and the spins started along c. All the others leave it out.", "Moments that are too large can reverse the polarisation's sign, as they do in iron.", "In our tests r²SCAN made most magnetic metals' net moments too large, a few by over half. A weak moment can be several times too large, and even a large one may not be real."], "caution": "Some of these results are doubtful; see the notes after them.", "values": {"magnetic_order": "ferromagnetic", "kind_of_order_is_decided_in_this_method": true, "net_moment_μB_per_formula_unit": 4.02, "magnetisation_T": 0.86, "site_moments_μB": {"Fe": 3.45, "Pd": 0.3, "Pt": 0.36, "Cu": 0.04}, "spin_polarisation_at_fermi_level_percent": -43, "with_spin_orbit": {"sizes_of_spin_moments_μB": {"Fe": 3.44, "Pd": 0.3, "Pt": 0.36}, "net_spin_moment_μB_per_formula_unit": 4.01}, "without_it_on_the_same_k_points": {"sizes_of_spin_moments_μB": {"Fe": 3.45, "Pd": 0.3, "Pt": 0.36}, "net_spin_moment_μB_per_formula_unit": 4.04}, "list_of_orders_from_another_structure_or_filling": [{"order": "parallel spins", "energy_meV_per_magnetic_atom": 0}, {"order": "spins opposed in 2/3 of the Fe–Fe pairs at 4.25 Å and none at 6.02 Å", "energy_meV_per_magnetic_atom": 56}, {"order": "spins opposed in 2/3 of the Fe–Fe pairs at 4.25 Å and 1/3 at 6.02 Å", "energy_meV_per_magnetic_atom": 66}, {"order": "spins opposed in 1/3 of the Fe–Fe pairs at 4.25 Å and 1/3 at 6.02 Å", "energy_meV_per_magnetic_atom": 68}]}, "structure": {"cell": {"a": 3.956, "c": 6.943}, "sites": [["Fe", "2a", 0, 0, 0], ["Pd", "2c", 0, 0.5, 0.25], ["Pt", "2d", 0, 0.5, 0.75], ["Cu", "2b", 0, 0, 0.5]], "relaxed_in": "r²SCAN", "starting_structure": "a calculated one from the Alexandria database"}, "ground_state": {"method": "r²SCAN", "program": "dft", "energy_above_hull_meV_per_atom": 0}, "notes_on_the_results": {"notes": ["By their coarse meshes of k-points, the list's energies can be several meV off.", "The runs in the list of orders had another structure, spin state or filling of the orbitals than the ground state, so their energies don't measure the coupling of its spins.", "The polarisation is averaged over about 0.1 eV, and is negative since it favours the minority spin.", "The crystal's relaxation began in space group F-43m with 4 atoms in the primitive cell, and didn't keep that symmetry.", "This is the lowest state found from seven collinear starts. The list's distances and energies, per Fe, are from rougher runs with fewer k-points, on the structure to which parallel spins first relaxed. With the two compared states relaxed and with the full k-points, the best other state lies 90 meV per Fe higher. The list leaves out further states, from +83 up.", "Parallel spins gain 131 meV per Fe by a distortion that changes the crystal's symmetry, to which an opposed order led, and the comparison allows for that."]}}